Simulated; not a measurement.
{"formula": "C16H12NiO12", "space_group": "P-1", "property": "surface energy and band edges", "of": {"face": "(1 0 2)", "termination": "H, with half a plane of H at 0.59 Å, O at 0.78 Å, O at 0.94 Å and CO2 at 1.42 Å beneath it as cut"}, "method": {"name": "r²SCAN+rVV10 on a slab, with HSE06 for the band edges that are marked so", "program": "dft", "known_error": "Magnets with a gap are untested, and on ten faces of other crystals ionisation energies were on average 0.8 eV too low in r²SCAN and 0.4 eV off in HSE06, and up to 1.7 and 1.1 too low."}, "notes": ["The slab was started in the crystal's magnetic order, and no other was tried at the face.", "Layers, chains or molecules can stay where the learned potential left them, with forces under the limit, so the outer atoms' moves are unsure.", "The moments are sizes, for each element's outermost atoms, however deep those lie. Each is within a sphere whose radius is about 0.4 of its atom's shortest bond, so a change in that bond at the face changes the value by that alone.", "The cut isn't flat, but goes round some atoms.", "The cut breaks only hydrogen bonds, 4.3 H···O (1.78 to 1.85 Å) per nm², for the two new faces together.", "The slab's atoms weren't shaken in DFT, so any distortion that orders the orbitals at the face may have been missed. In our tests with a U on six faces whose ions have a choice of orbitals, shaking lowered two surface energies, by 12 and 23%.", "The slab is bare and stoichiometric. A learned potential (PET-OMat) chose its cut and starting positions, from which r²SCAN+rVV10 relaxed it, with its middle held. A reconstruction may have been missed.", "The remaining notes are on the crystal's structure and ground state.", "Without a U, the gap in r²SCAN+rVV10 of a compound with moments on an open d shell can be several times too narrow.", "r²SCAN+rVV10 can choose the wrong magnetic order, or give one to a crystal that really has none."], "caution": "Some of these results are doubtful; see the notes after them.", "structure": {"cell": {"a": 4.904, "b": 6.287, "c": 12.21, "alpha": 76.31, "beta": 85.35, "gamma": 85.59}, "sites": [["Ni", "1a", 0, 0, 0], ["H", "2i", 0.091, 0.6109, 0.0666], ["H", "2i", 0.1274, 0.0904, 0.1835], ["H", "2i", 0.2717, 0.6537, 0.9552], ["H", "2i", 0.3509, 0.3461, 0.2209], ["H", "2i", 0.4046, 0.0267, 0.1206], ["H", "2i", 0.4252, 0.1065, 0.6583], ["C", "2i", 0.0513, 0.7851, 0.614], ["C", "2i", 0.0982, 0.5236, 0.4538], ["C", "2i", 0.1279, 0.3952, 0.3734], ["C", "2i", 0.2625, 0.6991, 0.4428], ["C", "2i", 0.3125, 0.3239, 0.8261], ["C", "2i", 0.3235, 0.4432, 0.2836], ["C", "2i", 0.4498, 0.7542, 0.3513], ["C", "2i", 0.4797, 0.624, 0.2722], ["O", "2i", 0.0507, 0.9081, 0.6769], ["O", "2i", 0.1906, 0.482, 0.8587], ["O", "2i", 0.2332, 0.7079, 0.0236], ["O", "2i", 0.2256, 0.1077, 0.1095], ["O", "2i", 0.2388, 0.8223, 0.5223], ["O", "2i", 0.2712, 0.1222, 0.8661]], "relaxed_in": "r²SCAN+rVV10", "starting_structure": "a measured one from the Crystallography Open Database", "slab": {"atoms": 205, "thickness_A": 19.5, "surface_cell": {"a": 6.29, "b": 15.03, "gamma": 81.8}}}, "values": {"surface_energy_J_per_m2": 0.22, "ionisation_energy_eV": 5.73, "electron_affinity_eV": 3.95, "ionisation_energy_hse06_eV": 6.54, "electron_affinity_hse06_eV": 3.68, "gap_at_face_eV": 1.78, "tensile_surface_stress_averaged_over_directions_N_per_m": 0.5, "outer_atoms_move_out_from_slab_middle_A": {"H": -0.19}, "moment_within_spheres_of_topmost_atoms_μB": {"Ni": 1.68}, "their_moment_within_spheres_in_the_crystal_μB": {"Ni": 1.69}}, "ground_state": {"method": "r²SCAN+rVV10", "program": "dft", "energy_above_hull_meV_per_atom": 132, "magnetic_order": "ferromagnetic", "kind_of_order_is_decided_in_this_method": false}, "notes_on_the_results": {"notes": ["Relaxing moves H atoms by up to 1.0 Å, so the values are of a face that has rearranged, and may no longer end as it was cut.", "The remaining notes are on the crystal's structure and ground state.", "Its volume ends 7% smaller than in the measured structure from which it began. The calculation leaves out thermal and zero-point expansion.", "The magnetic order is undecided, since the lowest states are too close to rank with confidence."]}, "run_times": {"this_property": ["The learned potential PET-OMat, first guess at the structure, which DFT may not use (41 atoms): 15 s on 4 vCPUs (Intel Xeon).", "The learned potential PET-OMat, screening and relaxations of candidate slabs, 5 runs: from 10 s (at most 96 atoms) to 20 min (at most 200 atoms, 12 faces) on 16 vCPUs, summing to 36 min.", "r²SCAN+rVV10 relaxation in a fixed cell, 6 runs (spin-polarised, cell with vacuum): from 71 s (82 atoms, 8 k-points, 13 steps) to 4.2 min (246 atoms, 4 k-points, 9 steps) on 16 vCPUs (AMD EPYC), summing to 17 min.", "r²SCAN+rVV10 single point, 12 runs (spin-polarised): from 12 s (41 atoms, 40 k-points) to 2.7 min (205 atoms, 8 k-points, cell with vacuum) on 16 vCPUs, summing to 12 min.", "r²SCAN+rVV10 single point with band energies, 4 runs (spin-polarised): from 8 s (41 atoms, 24 k-points, bands at 1 k-point) to 5.1 min (205 atoms, 8 k-points, bands at 17 k-points, cell with vacuum) on 16 vCPUs (AMD EPYC), summing to 12 min.", "HSE06 single point with band energies (41 atoms, 24 k-points, bands at 2 k-points, spin-polarised): 65 s on 16 vCPUs (AMD EPYC).", "HSE06 single point, 3 runs (spin-polarised, cell with vacuum): from 2.0 min (123 atoms, 2 k-points) to 3.8 min (164 atoms, 2 k-points) on 16 vCPUs (AMD EPYC), summing to 7.9 min.", "Together these used 23 vCPU-hours.", "These runs were for 3 cuts of its faces together."]}}